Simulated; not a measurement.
{"formula": "ScAl7", "space_group": "Fm-3m", "property": "plasma frequency and Fermi velocity", "method": {"name": "r²SCAN", "program": "The DFT code and BoltzTraP2 26.3.1", "known_error": "In our tests on 28 metals, its plasma frequencies missed the measured ones by 13% in the median and were mostly too high, most of all in the magnets Fe and FeSn, at 1.7 and 2.6 times the measured."}, "notes": ["BoltzTraP2 interpolated the bands from 2456 irreducible k-points. The sums over the Fermi surface are at 300 K, without spin–orbit coupling. The plasma frequency is Drude's, unscreened. All electrons are taken to have one mean free path λ, which isn't calculated. Correlations that make electrons heavier are left out."], "values": {"plasma_frequency_eV": 7.4, "rms_fermi_velocity_1e5_m_per_s": 8.86, "resistivity_times_mean_free_path_1e-16_ohm_m2": 8.51}, "structure": {"cell": {"a": 8.113}, "sites": [["Sc", "4a", 0, 0, 0], ["Al", "4b", 0.5, 0.5, 0.5], ["Al", "24d", 0, 0.25, 0.25]], "relaxed_in": "r²SCAN", "starting_structure": "a calculated one from the Alexandria database"}, "ground_state": {"method": "r²SCAN", "program": "dft", "energy_above_hull_meV_per_atom": 58, "magnetic_order": "none"}, "notes_on_the_results": {"notes": ["On their own k-mesh, these sums have 0.45 states per eV and atom at the Fermi level."]}, "run_times": {"this_property": ["r²SCAN single point with band energies, 3 runs (8 atoms, 7×7×7 k-mesh): from 8 s (bands at 145 k-points) to 11 s (bands at 72 k-points) on 4 vCPUs (AMD EPYC), summing to 28 s.", "r²SCAN single point with band energies, 8 runs (8 atoms, 7×7×7 k-mesh): from 5 s (bands at 320 k-points) to 16 s (bands at 2,456 k-points) on 16 vCPUs (AMD EPYC), summing to 56 s.", "BoltzTraP2, band interpolation and Boltzmann transport, 6 runs (8 atoms, 5 bands): from 11 s (29 irreducible k-points) to 1.8 min (2,456 irreducible k-points) on 4 vCPUs (AMD EPYC), summing to 2.9 min.", "Together these used 28 vCPU-minutes."]}}